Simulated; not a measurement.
{"formula": "GdH2Br", "space_group": "R-3m", "property": "band gap", "method": {"name": "HSE06, without phonons or spin–orbit coupling", "program": "dft", "known_error": "In our tests on 150 semiconductors to which it gave 1 to 4 eV, HSE06 missed the measured gap by 0.3 eV on average, and was up to about 1 eV too narrow in ionic ones."}, "notes": ["Whether the gap is direct is judged in the zone of the magnetic cell, which is twice as large as the crystal's primitive cell and folds its bands.", "HSE06 with spin–orbit coupling isn't set up here for magnets.", "The remaining notes are on the crystal's structure and ground state.", "r²SCAN+rVV10 can choose the wrong magnetic order, or give one to a crystal that really has none."], "structure": {"cell": {"a": 3.791, "c": 30.956}, "sites": [["Gd", "6c", 0, 0, 0.1143], ["H", "6c", 0, 0, 0.187], ["H", "6c", 0, 0, 0.4543], ["Br", "6c", 0, 0, 0.282]], "relaxed_in": "r²SCAN+rVV10", "starting_structure": "a calculated one, made by putting other elements into a structure from the Materials Project or the Crystallography Open Database and relaxing it with the learned potential PET-OMat"}, "values": {"band_gap_eV": 2.54, "gap_type": "indirect", "least_direct_gap_eV": 2.89, "band_gap_with_spin_orbit_eV": null}, "measured": ["Measured on GdBrH2 (phase not stated): band gap 2.66 eV."], "ground_state": {"method": "r²SCAN+rVV10", "program": "dft", "energy_above_hull_meV_per_atom": 0, "band_gap_eV": 1.87, "magnetic_order": "antiferromagnetic"}, "run_times": {"this_property": ["HSE06 single point with band energies (16 atoms, 30 k-points, bands at 6 k-points, spin-polarised): 21 s on 16 vCPUs (AMD EPYC)."]}}